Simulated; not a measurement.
{"formula": "AgSnVO5", "space_group": "C2/c", "property": "orbital make-up of the electronic states", "method": {"name": "r²SCAN, with Löwdin's projections of the states", "program": "our DFT code", "known_error": "In our tests on 61 crystals, our DFT code and VASP agreed within 0.05 eV on a centre and 1 point on a share nine times in ten, but another choice of orbitals often changes a share by 10 to 60% of itself, and typically moves a centre by 0.1 eV, or by 0.3 for an early metal's d and 0.7 for a metal's p."}, "notes": ["Our DFT code projects the states on free atoms' orbitals, made orthogonal by Löwdin's method, and our own script averages over energy, so counts and shares are approximate.", "A shell's centre is the mean energy of the middle 80% of its filled states, over all its element's atoms, and its marks are the means around their 10% and 90% points. Its count includes its share of the bonds, so a formally empty shell has one too.", "What a shell has below the lowest energy that is counted, as in the 2s bands of N, O and F, is left out, so its count can be short.", "Energies are from the valence-band top, and states are counted down to −12 eV, or −17 for Sn 5s. A shell may have gaps between its marks, so its centre is a mean and needn't be a level. Weight in a distant band can pull a mark far out, and the centre too.", "The shares of the highest filled and the lowest empty state are means over any states that are degenerate with them. Those within 0.3 eV can differ, since a flatter band nearby can outweigh that state.", "The rest of the states lies in shells that aren't named, such as most elements' outer s, or in no orbital, as between the atoms. Most metals' empty p shells aren't projected on, so their neighbours' counts and shares take in part of that weight.", "These states are calculated without spin–orbit coupling, which would split Sn 5p.", "The remaining notes are on the crystal's structure and ground state.", "r²SCAN puts Cu's and Ag's filled d levels too high, so such a compound's gap is typically 0.8 to 1.5 eV too narrow, and can close."], "structure": {"cell": {"a": 7.106, "b": 9.016, "c": 7.356, "beta": 113.69}, "sites": [["Ag", "4e", 0, 0.3307, 0.25], ["Sn", "4a", 0, 0, 0], ["V", "4e", 0, 0.6734, 0.25], ["O", "4e", 0, 0.0801, 0.25], ["O", "8f", 0.0937, 0.2123, 0.6206], ["O", "8f", 0.1925, 0.4366, 0.9112]], "relaxed_in": "r²SCAN", "starting_structure": "a calculated one from the Alexandria database"}, "values": {"filled_shells": {"Ag 4d": {"electrons_per_atom": 9.9, "centre_eV": -1.27, "lower_mark_eV": -3.1, "upper_mark_eV": -0.3}, "Sn 5s": {"electrons_per_atom": 0.6, "centre_eV": -7.47, "lower_mark_eV": -8.0, "upper_mark_eV": -5.2}, "Sn 5p": {"electrons_per_atom": 0.8, "centre_eV": -5.03, "lower_mark_eV": -5.9, "upper_mark_eV": -2.5}, "V 3d": {"electrons_per_atom": 2.9, "centre_eV": -4.43, "lower_mark_eV": -5.8, "upper_mark_eV": -2.6}, "O 2p": {"electrons_per_atom": 4.9, "centre_eV": -3.36, "lower_mark_eV": -5.7, "upper_mark_eV": -1.2}}, "shares_within_0.3_eV_of_the_valence_band_top_percent": {"Ag 4d": 59, "O 2p": 34, "V 3d": 2, "Sn 5p": 1, "the rest": 4}, "shares_within_0.3_eV_of_the_conduction_band_bottom_percent": {"V 3d": 61, "Sn 5s": 15, "O 2p": 13, "the rest": 10}, "shares_of_the_highest_filled_state_percent": {"Ag 4d": 57, "O 2p": 40, "the rest": 3}, "shares_of_the_lowest_empty_state_percent": {"V 3d": 61, "Sn 5s": 17, "O 2p": 11, "the rest": 10}}, "ground_state": {"method": "r²SCAN", "program": "our DFT code", "energy_above_hull_meV_per_atom": 33, "magnetic_order": "none"}, "run_times": {"this_property": ["Our DFT code, r²SCAN single point with density of states (16 atoms, 100 k-points, 1,089-point k-mesh for the density of states): 37 s on 16 vCPUs (AMD EPYC)."]}}